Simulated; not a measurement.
{"formula": "Cu2AsO5", "space_group": "Cmcm", "property": "magnetic ordering temperature, exchange couplings and magnons", "method": {"name": "r²SCAN fit to collinear orders' energies, with a classical Monte Carlo", "program": "The DFT code and UppASD 6.0.2", "known_error": "Our tests had too few crystals with such spins to give its error."}, "notes": ["These values belong to the calculated collinear order, which may well not be the real one, and another order would have others.", "The couplings are from the energies of collinear orders, with the relaxed crystal held. 22 runs were made, in cells of up to 32 atoms. The k-meshes have 54 to 108 points.", "This fit gave KCuF₃ five times its measured temperature, so with spins on Cu its temperatures may be far too high.", "The Curie–Weiss temperature is much rougher than an ordering temperature, and can have the wrong sign where couplings compete.", "A coupling's neighbours are the number of such pairs that an atom of its first site has, on average.", "With the same couplings, quantum spins S would have mean-field and Curie–Weiss temperatures (S + 1)/S times as large as these classical ones.", "The remaining notes are on the crystal's structure and ground state.", "r²SCAN can choose the wrong magnetic order, or give one to a crystal that really has none."], "caution": "Some of these results are doubtful; see the notes after them.", "structure": {"cell": {"a": 3.804, "b": 9.699, "c": 9.286}, "sites": [["Cu", "8f", 0, 0.1436, 0.077], ["As", "4c", 0, 0.8116, 0.25], ["O", "4c", 0, 0.2643, 0.25], ["O", "8f", 0, 0.064, 0.6146], ["O", "8f", 0, 0.3192, 0.6018]], "relaxed_in": "r²SCAN", "starting_structure": "a calculated one from the Alexandria database"}, "values": {"neel_temperature_K": 152, "mean_field_temperature_K": 428, "curie_weiss_temperature_K": -30, "model_keeps_the_order": null, "magnon_bandwidth_meV": null, "mean_spins_with_what_they_induce_μB": {"Cu": 1.4}, "chief_couplings": [{"pair": "Cu–Cu", "distance_Å": 3.13, "neighbours": 1, "spins": "parallel", "J_meV": 39.4}, {"pair": "Cu–Cu", "distance_Å": 3.15, "neighbours": 2, "spins": "half opposed", "J_meV": 7.4}, {"pair": "Cu–Cu", "distance_Å": 3.21, "neighbours": 1, "spins": "opposed", "J_meV": 1.6}, {"pair": "Cu–Cu", "distance_Å": 3.8, "neighbours": 2, "spins": "opposed", "J_meV": -26.2}, {"pair": "Cu–Cu", "distance_Å": 4.93, "neighbours": 2, "spins": "opposed", "J_meV": -5.2}, {"pair": "Cu–Cu", "distance_Å": 4.98, "neighbours": 2, "spins": "parallel", "J_meV": -0.9}, {"pair": "Cu–Cu", "distance_Å": 5.42, "neighbours": 2, "spins": "opposed", "J_meV": -1.2}, {"pair": "Cu–Cu", "distance_Å": 5.42, "neighbours": 4, "spins": "half opposed", "J_meV": 1.1}, {"pair": "Cu–Cu", "distance_Å": 6.07, "neighbours": 1, "spins": "opposed", "J_meV": -5.2}, {"pair": "Cu–Cu", "distance_Å": 6.62, "neighbours": 4, "spins": "parallel", "J_meV": 1.1}]}, "ground_state": {"method": "r²SCAN", "program": "dft", "energy_above_hull_meV_per_atom": 113, "magnetic_order": "antiferromagnetic"}, "notes_on_the_results": {"notes": ["They are fitted to E = −Σ J e·e over pairs of unit vectors, so a positive J favours parallel spins. There are 13 couplings, out to 7.2 Å, which take in those of longer bonds. Of the couplings, 3 are too small to tell from none, and taken as none. The fit has no separate term for 2 bonds within that reach, the shortest at 6.23 Å, so their couplings are either missing or taken in by others. The fit misses the energies by 1.4 meV per spin, where those energies span 110 meV per spin. With only 7 of the couplings it misses by 4.3, so the others may be standing in for something else, and the results are rough.", "All of one atom's couplings add up to: Cu +111 meV. In such a sum each counts as positive where it favours this order. In the model, parallel spins lie 59 meV per spin above this order, with the structure held.", "Cooled in UppASD, the model ends in a spiral or canted state, 0.09 meV per spin below this order. That gain is 0.2% of the cooled state's energy. In that state the Cu–Cu pairs at 3.15 Å that are opposed in this order have a mean cosine of −0.24, and the Cu–Cu pairs at 3.15 Å that are parallel in this order have a mean cosine of +0.31. The gain is under twice what the fit misses its own energies by, so it doesn't show which state is really lower.", "In a classical Monte Carlo (UppASD) the cooled state orders at 152 K, against 428 K in mean field. That state isn't the collinear order that was calculated, but is nearly level with it and has no net moment either, so its temperatures are taken for the crystal's. In one direction its order has next to no stiffness, since its layers or chains are hardly coupled or since couplings cancel, and a lone layer or chain of such spins never quite orders. So the Monte Carlo's figure is only an estimate: the temperature at which the order spreads across the finite sample that was simulated, or across one of its layers. Whether and where the real crystal orders would depend on its anisotropy and on quantum fluctuations, which are left out.", "The remaining notes are on the crystal's structure and ground state.", "Another structure of this formula, one from the Materials Project in space group P2_1/c, lies 75 meV per atom below the crystal.", "Without a U, the gap in r²SCAN of a compound with moments on an open d shell can be several times too narrow."]}, "run_times": {"this_property": ["r²SCAN single point, 19 runs (spin-polarised): from 10 s (16 atoms, 108 k-points) to 40 s (32 atoms, 72 k-points) on 16 vCPUs (Intel Xeon), summing to 7.8 min.", "r²SCAN single point, 3 runs (16 atoms, 108 k-points, spin-polarised): 38 to 67 s each on 4 vCPUs (Intel Xeon), summing to 2.8 min.", "UppASD, classical Heisenberg Monte Carlo temperature scan with the model's ground state and spin waves (8 spins and 84 couplings per cell, supercells of some thousands of spins): 2.0 min on 16 vCPUs (Intel Xeon).", "Together these used 2.8 vCPU-hours."]}}